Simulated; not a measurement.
{"formula": "TiAl3", "space_group": "I4/mmm", "property": "phonon-limited electrical resistivity", "method": {"name": "Harmonic phonons and their coupling to the electrons by linear response in r²SCAN, without spin–orbit coupling, and then the Boltzmann equation, whose result our own script scales to the converged plasma energy", "program": "dft", "known_error": "In our tests it gave 0.35 to 1.6 times the measured resistivities of 37 compounds, and typically 0.85 times."}, "notes": ["The mesh of phonons stands for a supercell 12 Å wide. The electrons' smearing of 0.4 eV, with which the phonons were calculated, can hide a weak charge-density wave.", "The resistivity that is given without an axis is the inverse of the conductivity's mean over directions, the mean free path is a mean too, and the plasma energy a root mean square.", "In our tests on 20 superconductors, λ in r²SCAN was typically 1.5 times the value inferred from experiment."], "caution": "Some of these results are doubtful; see the notes after them.", "values": {"resistivity_300K_microohm_cm": 14, "resistivity_by_axis_300K_microohm_cm": {"a": 11, "c": 28}, "resistivity_rise_300K_percent_per_K": 0.42, "resistivity_77K_microohm_cm": 0.94, "resistivity_of_8nm_wire_along_best_of_three_axes_300K_microohm_cm": 32, "current_weighted_mean_free_path_300K_nm": 17, "drude_lifetime_300K_fs": 32, "electronic_thermal_conductivity_by_wiedemann_franz_300K_W_per_m_K": 53, "plasma_energy_eV": 3.4, "root_mean_square_fermi_speed_1e6_m_per_s": 0.48, "states_of_both_spins_at_fermi_level_per_eV_per_atom": 0.3, "electron_phonon_coupling_lambda": 0.14, "transport_electron_phonon_coupling": 0.15, "phonon_energy_below_which_half_of_the_transport_coupling_lies_meV": 32}, "measured": ["Measured on TiAl3 (phase not stated): resistivity 16.5 μΩ cm (fused sample)."], "structure": {"cell": {"a": 3.853, "c": 33.607}, "sites": [["Ti", "4e", 0, 0, 0.0583], ["Ti", "4e", 0, 0, 0.3136], ["Al", "4c", 0, 0.5, 0], ["Al", "4d", 0, 0.5, 0.25], ["Al", "4e", 0, 0, 0.1873], ["Al", "4e", 0, 0, 0.4377], ["Al", "8g", 0, 0.5, 0.1236]], "relaxed_in": "r²SCAN", "starting_structure": "a calculated one from the Materials Cloud three-dimensional crystals database, as copied in the data set Massive Atomic Diversity"}, "ground_state": {"method": "r²SCAN", "program": "dft", "energy_above_hull_meV_per_atom": 0, "magnetic_order": "none"}, "notes_on_the_results": {"notes": ["In μΩ cm, the resistivity is 1207 times the transport coupling, λ_tr, over the square of the plasma energy in eV, times 0.87 for how fully 300 K excites the phonons, and times 0.98 for the rest: the current favours the states that scatter least, and the bands change within kT of the Fermi level. The rise with temperature and the value at 77 K are by Ziman's formula, which at 77 K lay 10 to 80% above the full Boltzmann equation in our tests.", "The wire is a square one along a, the best of three directions at right angles, whose walls scatter every electron diffusely.", "The mean free path isn't scaled to the converged plasma energy, and its convergence with the mesh for the Fermi surface wasn't checked. With an eighth of the points on the mesh for the Fermi surface, the resistivity comes out 1% lower, and the wire's differs by 2%. The full mesh's density of states is within 3% of the converged one. The phonons' own mesh wasn't refined. The phonons were calculated directly at none of the wavevectors that would double the primitive cell, so an instability there could be missed."]}, "run_times": {"this_property": ["r²SCAN single point, 2 runs (16 atoms): 5 s (49 k-points) and 13 s (324 k-points) on 4 vCPUs (Intel Xeon 6975P-C).", "r²SCAN relaxation (16 atoms, 200 k-points, 4 steps): 5 s on one H100 GPU.", "r²SCAN DFPT electron–phonon coupling with its ground state, Boltzmann resistivity and Eliashberg equations (16 atoms, 243 k-points, 9-point q-mesh, 4,608-point fine k- and q-mesh): 66 min on 60 vCPUs (AMD EPYC).", "Together these used 66 vCPU-hours and 5 s of an H100."]}}